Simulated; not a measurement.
{"material": "amorphous SiO₂/largely crystalline HfO₂ with an oxide layer of 50% Ba and 50% Dy", "family": "dipole layers between amorphous silica and largely crystalline hafnia", "design": {"dopant": "Dy", "codopant": "Ba", "share": 50}, "added_cations_1e14_per_cm2": {"Ba": 3.63, "Dy": 3.63}, "method": "Learned potentials made this structure. NEP89 quenched the two films, and PET-MAD relaxed them, and then, with every mass set to 25 u, melted the middle of the stack at 5000 K, held it at 3200 K for 4.5 ps, cooled it to 1400 K in 9 ps and then to 100 K, and relaxed it. r²SCAN in our DFT code at 500 eV (PAW, Γ point, dipole correction) then relaxed it for up to 12 steps, towards 0.12 eV/Å. Atoms tagged 0 stayed where the potentials put them, and those tagged 2 moved as one body. The undoped stacks' and crystalline oxides' values were calculated beforehand in our DFT code, with the same PAW files. A threshold shift is the vacuum step of a blank, which is the same stack with a layer of HfO₂, less this stack's. The learned potential is poor for open 4f shells, so it melted Y in place of Dy, and only the DFT relaxation tells the two apart. There Dy is trivalent, with its 4f electrons held in the core, so their levels are left out of the gap.", "check_against_measurements": "This method missed its check: for six elements, differences between mean shifts were 0.32 V off, where 0.25 was allowed and predicting no change gives 0.44. That supports a large change's direction, and not its size. The other quantities are unchecked. No measured shift was compared for Ba. Measured with Dy alone, in other stacks: about −0.25 V from a 1 nm cap, of which an unknown share reached the interface (Van Elshocht et al., Journal of Vacuum Science and Technology B 27, 209, 2009).", "limits": "There is no silicon channel, gate metal or fixed charge, and the layer was put at the interface by hand. The potentials have no explicit long-range electrostatics. PET-MAD's energies favour large dipoles more than r²SCAN's do, so it probably exaggerates differences between layers. The slab's free faces can set its gap. The melt's height is fixed by an assumed volume for each oxide, which the added thickness mostly repeats.", "note": "This is one small glass. Its step scatters from glass to glass by 0.6 to 1.2 V, depending on the layer, so only the mean of many is a prediction. A state's shares are as our DFT code divides it among the atoms, and another division would give other shares.", "caution": "Some of these results are doubtful; see the notes after them.", "zero_of_the_shifts": "The blank only adds HfO₂ to HfO₂, which should shift nothing, yet its vacuum step lies 0.26 ± 0.05 V from that of the stack with no layer, for an unknown cause. So the zero of these shifts is unsure by about that much, and those from the blank were mostly more negative than the measured ones.", "threshold_shift_of_all_cells_V": {"mean": -0.98, "standard_error": 0.08, "cells": 128, "mean_from_the_stack_with_no_layer": -0.715}, "r2SCAN": {"vacuum_step_hafnia_less_silica_eV": -1.655, "slab_gap_eV": 3.909, "highest_filled_state_shares": {"O": 0.94, "Si": 0.0, "Hf": 0.04, "Dy": 0.0, "Ba": 0.02}, "lowest_empty_state_shares": {"O": 0.38, "Si": 0.0, "Hf": 0.62, "Dy": 0.0, "Ba": 0.0}, "threshold_shift_V": -0.02, "largest_force_left_eV_per_angstrom": 2.199, "dopants": {"Ba": {"effective_coordination_number": 4.88, "oxygen_bond_angstrom": 2.703, "share_of_its_oxygens_on_Si": 0.57, "share_of_its_oxygens_on_Hf": 0.57}, "Dy": {"effective_coordination_number": 5.41, "oxygen_bond_angstrom": 2.269, "share_of_its_oxygens_on_Si": 0.35, "share_of_its_oxygens_on_Hf": 0.71}}, "Si_O_Si_bridges": 43, "oxygens_on_one_Si": 10, "O_O_bonds": 0}, "structure_from_the_learned_potentials": {"cell_angstrom": [10.5, 10.5, 30.0], "elements": "O O O Si O O O Si Si Si O O O O Si O O O O O O O O O O Si Si O O O Si Si O Si O O Si O O O Si Si Si O Si O O Si O O O O O O O O Si O Si O O Si Si O Si O Si Si O Si O O O Hf O O Hf O O Hf O O O Hf O O Hf Hf Hf O O Hf Hf O O O Hf Hf O O O O O O O Hf O Hf Hf Hf O O O O O O O Hf O O Hf O O Hf O Hf O O O Hf Hf O Hf O O O O O O O O Hf Hf O O O Dy O O O O O Ba Dy O Ba O Dy Dy Ba O Ba", "tags": "100111011010110110000010100110101110001000001010011100100010110000110111221221111112122221112211212222122111121212221111221121111111212112222121111111111111111111", "positions_angstrom": [[9.186, 9.853, 14.183], [8.244, 7.063, 5.358], [1.873, 1.411, 7.177], [0.565, 3.073, 12.344], [1.265, 4.537, 12.363], [2.127, 6.172, 10.392], [1.326, 9.439, 7.446], [6.972, 5.56, 11.194], [9.834, 2.732, 9.763], [7.905, 9.722, 8.653], [7.055, 3.951, 11.704], [9.821, 8.393, 6.636], [7.03, 9.222, 12.414], [1.586, 2.125, 13.218], [4.308, 3.884, 6.566], [2.331, 10.173, 12.426], [6.076, 2.744, 9.658], [9.495, 9.501, 8.983], [7.973, 9.884, 5.442], [5.726, 4.216, 5.843], [7.394, 2.097, 5.71], [3.8, 10.243, 7.671], [3.647, 1.023, 14.31], [7.485, 3.846, 7.759], [7.271, 5.696, 9.599], [7.238, 3.66, 6.146], [0.405, 1.994, 6.926], [0.544, 2.533, 10.803], [8.146, 6.195, 12.059], [1.698, 5.361, 7.913], [4.399, 7.04, 12.405], [2.68, 9.256, 8.294], [3.999, 3.808, 10.872], [3.318, 9.658, 11.245], [8.509, 2.025, 10.34], [7.784, 0.582, 7.772], [1.443, 4.853, 6.382], [3.001, 4.612, 5.872], [6.661, 1.316, 11.896], [8.394, 4.509, 5.368], [8.338, 4.94, 8.617], [3.43, 1.327, 7.566], [1.965, 6.646, 8.852], [0.536, 7.417, 8.909], [6.379, 10.25, 11.389], [4.382, 4.26, 8.17], [9.457, 4.303, 9.598], [0.031, 8.687, 8.039], [7.431, 8.528, 7.614], [2.496, 9.717, 9.851], [3.762, 8.127, 11.426], [4.75, 10.405, 11.296], [0.649, 3.451, 6.289], [0.347, 5.81, 5.579], [6.968, 9.877, 9.924], [4.195, 2.248, 6.479], [9.213, 5.822, 5.894], [9.158, 5.789, 7.521], [7.076, 2.517, 10.876], [9.852, 1.128, 6.046], [3.097, 6.14, 12.838], [2.222, 0.692, 13.706], [8.248, 0.815, 6.218], [3.086, 7.684, 8.233], [8.273, 8.459, 6.199], [10.147, 2.132, 8.322], [1.651, 6.073, 11.962], [4.518, 3.27, 9.497], [3.798, 1.894, 9.039], [10.13, 10.342, 15.359], [0.542, 7.112, 12.48], [5.53, 6.18, 11.616], [9.319, 1.017, 22.366], [5.396, 9.854, 23.067], [8.928, 3.948, 15.858], [4.122, 2.711, 24.265], [5.595, 6.174, 22.755], [9.283, 9.955, 20.421], [9.585, 7.917, 21.922], [2.623, 4.048, 20.496], [4.502, 4.554, 19.688], [2.157, 7.668, 18.643], [9.769, 7.942, 18.835], [3.015, 7.737, 24.011], [1.707, 4.585, 18.881], [1.227, 4.387, 22.572], [5.489, 2.641, 22.724], [7.949, 0.974, 23.903], [0.558, 6.384, 22.554], [9.704, 1.06, 16.377], [6.227, 4.774, 14.329], [7.487, 0.593, 20.332], [2.775, 4.39, 23.874], [3.576, 9.692, 24.46], [9.078, 3.758, 22.064], [7.326, 6.783, 21.751], [0.157, 2.585, 22.832], [8.07, 2.605, 17.033], [6.194, 8.123, 23.556], [7.044, 5.962, 24.252], [3.981, 4.294, 22.229], [6.509, 4.36, 22.348], [8.503, 1.202, 18.657], [8.909, 9.496, 23.865], [1.321, 8.332, 23.102], [0.706, 6.352, 18.993], [9.25, 3.746, 18.674], [5.405, 9.363, 18.58], [8.434, 4.517, 20.182], [8.17, 7.596, 23.426], [3.72, 9.94, 19.698], [9.318, 2.644, 24.384], [6.473, 3.785, 17.871], [1.644, 2.72, 24.437], [1.745, 6.146, 24.316], [1.299, 0.728, 22.896], [5.868, 0.804, 19.077], [8.168, 7.935, 20.203], [9.994, 5.765, 20.614], [7.592, 6.157, 19.282], [10.406, 9.824, 22.303], [4.049, 7.764, 22.353], [4.841, 7.6, 19.488], [2.172, 0.754, 20.087], [6.333, 0.031, 24.642], [5.397, 2.783, 19.154], [3.441, 2.294, 19.564], [1.488, 9.493, 20.877], [0.312, 6.071, 17.062], [3.028, 8.111, 20.363], [5.911, 6.486, 15.145], [1.202, 0.018, 14.827], [8.081, 4.288, 23.75], [4.382, 6.029, 16.295], [6.612, 0.913, 22.338], [2.041, 6.334, 20.966], [7.495, 9.19, 18.642], [6.843, 2.727, 24.233], [9.474, 6.02, 23.762], [3.999, 0.915, 22.389], [4.2, 6.002, 24.274], [9.751, 10.159, 18.311], [2.874, 1.111, 24.035], [6.828, 2.704, 20.533], [1.348, 2.428, 20.996], [6.678, 9.33, 21.082], [8.987, 8.05, 12.903], [6.796, 7.035, 16.837], [9.641, 3.128, 13.016], [0.982, 0.574, 18.566], [4.959, 7.667, 13.801], [8.321, 6.837, 14.633], [5.965, 10.388, 14.731], [8.946, 7.138, 16.736], [4.722, 9.249, 16.815], [2.564, 7.978, 16.061], [10.158, 9.11, 16.5], [5.516, 5.9, 18.228], [8.341, 4.612, 13.854], [0.799, 3.461, 16.783], [6.771, 1.741, 16.0], [4.196, 3.481, 13.224]]}, "structure_after_r2SCAN": {"cell_angstrom": [10.5, 10.5, 30.0], "elements": "O O O Si O O O Si Si Si O O O O Si O O O O O O O O O O Si Si O O O Si Si O Si O O Si O O O Si Si Si O Si O O Si O O O O O O O O Si O Si O O Si Si O Si O Si Si O Si O O O Hf O O Hf O O Hf O O O Hf O O Hf Hf Hf O O Hf Hf O O O Hf Hf O O O O O O O Hf O Hf Hf Hf O O O O O O O Hf O O Hf O O Hf O Hf O O O Hf Hf O Hf O O O O O O O O Hf Hf O O O Dy O O O O O Ba Dy O Ba O Dy Dy Ba O Ba", "tags": "100111011010110110000010100110101110001000001010011100100010110000110111221221111112122221112211212222122111121212221111221121111111212112222121111111111111111111", "positions_angstrom": [[9.57, 10.078, 13.884], [8.244, 7.063, 5.358], [1.873, 1.411, 7.177], [0.632, 3.101, 12.358], [1.02, 4.696, 12.497], [2.131, 6.123, 10.378], [1.326, 9.439, 7.446], [7.075, 5.618, 11.188], [9.892, 2.758, 9.763], [7.905, 9.722, 8.653], [7.165, 4.002, 11.654], [9.821, 8.393, 6.636], [7.149, 9.322, 12.504], [1.814, 2.299, 13.181], [4.308, 3.884, 6.566], [2.549, 10.34, 12.384], [6.097, 2.726, 9.668], [9.495, 9.501, 8.983], [7.973, 9.884, 5.442], [5.726, 4.216, 5.843], [7.394, 2.097, 5.71], [3.8, 10.243, 7.671], [3.937, 1.286, 14.258], [7.485, 3.846, 7.759], [7.292, 5.733, 9.582], [7.238, 3.66, 6.146], [0.405, 1.994, 6.926], [0.648, 2.658, 10.78], [8.273, 6.296, 11.995], [1.698, 5.361, 7.913], [4.45, 7.027, 12.402], [2.68, 9.256, 8.294], [4.046, 3.872, 10.846], [3.428, 9.683, 11.214], [8.579, 2.026, 10.354], [7.784, 0.582, 7.772], [1.443, 4.853, 6.382], [3.001, 4.612, 5.872], [6.725, 1.37, 11.91], [8.394, 4.509, 5.368], [8.338, 4.94, 8.617], [3.43, 1.327, 7.566], [1.965, 6.646, 8.852], [0.536, 7.417, 8.909], [6.478, 10.279, 11.42], [4.382, 4.26, 8.17], [9.459, 4.319, 9.608], [0.031, 8.687, 8.039], [7.431, 8.528, 7.614], [2.544, 9.702, 9.861], [3.781, 8.135, 11.472], [4.878, 10.37, 11.234], [0.649, 3.451, 6.289], [0.347, 5.81, 5.579], [7.044, 9.85, 9.968], [4.195, 2.248, 6.479], [9.213, 5.822, 5.894], [9.158, 5.789, 7.521], [7.146, 2.545, 10.849], [9.852, 1.128, 6.046], [3.158, 6.076, 12.784], [2.532, 0.88, 13.633], [8.248, 0.815, 6.218], [3.086, 7.684, 8.233], [8.273, 8.459, 6.199], [10.147, 2.132, 8.322], [1.678, 6.106, 11.949], [4.54, 3.267, 9.487], [3.798, 1.894, 9.039], [10.512, 10.352, 15.137], [0.693, 7.281, 12.416], [5.616, 6.2, 11.621], [10.261, 0.755, 22.081], [6.337, 9.592, 22.782], [9.456, 4.174, 15.78], [5.063, 2.449, 23.98], [6.536, 5.912, 22.47], [10.126, 9.736, 20.151], [10.527, 7.676, 21.644], [3.46, 3.778, 20.153], [5.256, 4.218, 19.324], [3.032, 7.395, 18.386], [10.654, 7.811, 18.517], [3.957, 7.475, 23.726], [2.478, 4.358, 18.588], [2.169, 4.125, 22.287], [6.43, 2.379, 22.439], [8.891, 0.712, 23.618], [1.499, 6.121, 22.269], [10.076, 1.068, 16.146], [6.711, 4.969, 14.268], [8.203, 0.318, 20.073], [3.717, 4.128, 23.589], [4.518, 9.43, 24.175], [9.977, 3.507, 21.728], [8.292, 6.446, 21.43], [1.098, 2.323, 22.546], [8.913, 2.683, 17.07], [7.136, 7.86, 23.271], [7.985, 5.7, 23.967], [4.923, 4.032, 21.944], [7.451, 4.098, 22.062], [9.271, 1.142, 18.548], [9.851, 9.233, 23.58], [2.262, 8.07, 22.817], [1.537, 6.159, 18.701], [10.241, 3.605, 18.448], [6.251, 8.993, 18.12], [9.238, 4.375, 19.896], [9.112, 7.334, 23.141], [4.452, 9.623, 19.119], [10.259, 2.382, 24.099], [7.677, 3.835, 18.232], [2.586, 2.458, 24.152], [2.687, 5.883, 24.03], [2.241, 0.466, 22.611], [6.593, 0.371, 18.858], [9.101, 7.754, 19.985], [10.826, 5.581, 20.311], [8.587, 6.119, 18.85], [11.348, 9.562, 22.018], [4.99, 7.502, 22.068], [5.713, 7.368, 19.271], [2.96, 0.484, 19.557], [7.274, -0.231, 24.357], [6.152, 2.378, 18.734], [4.167, 2.025, 19.017], [2.385, 9.301, 20.571], [1.118, 5.966, 16.762], [3.895, 7.902, 20.095], [6.378, 6.72, 15.061], [1.594, 0.122, 14.753], [9.023, 4.026, 23.465], [5.033, 5.965, 16.268], [7.554, 0.651, 22.053], [2.9, 6.105, 20.67], [8.366, 9.083, 18.424], [7.784, 2.464, 23.948], [10.415, 5.758, 23.477], [4.94, 0.653, 22.104], [5.142, 5.74, 23.988], [10.386, 9.986, 18.057], [3.816, 0.848, 23.75], [7.33, 2.295, 20.337], [2.247, 2.12, 20.66], [7.615, 9.002, 20.923], [9.198, 8.18, 12.833], [7.3, 7.252, 16.798], [9.688, 2.885, 13.003], [1.72, 0.277, 18.099], [5.024, 7.596, 13.798], [8.663, 6.973, 14.559], [6.408, 10.894, 14.735], [9.531, 6.864, 16.661], [5.522, 9.148, 16.349], [3.089, 7.992, 15.897], [10.498, 9.031, 16.154], [6.326, 5.649, 18.074], [8.782, 4.75, 13.743], [1.585, 3.428, 16.427], [6.966, 2.037, 16.624], [4.612, 3.608, 13.135]]}, "notes_on_the_results": {"known_limit": "Where our DFT code holds a lanthanide's 4f shell in the core, it uses pslibrary's PAW files with an added f projector. That projector was set by agreement with VASP, so a repeat in VASP isn't wholly independent. "}, "run_times": ["melt and quench of 2 cells with the learned potential PET-MAD, 64 runs (162 atoms): 2,044 to 5,319 s each on 4 vCPUs (AMD EPYC, Intel Xeon).", "r²SCAN relaxation in our DFT code, 128 runs (162 atoms): 120 to 1,355 s each on 16 vCPUs (AMD EPYC, Intel Xeon).", "HSE06 single point in our DFT code, 4 runs (162 atoms): 487 to 841 s each on 16 vCPUs (AMD EPYC)."]}